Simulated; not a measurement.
{"formula": "Ac2Zr2O7", "space_group": "Fd-3m", "property": "refractive index and optical absorption", "method": {"name": "r²SCAN by independent particles, moved to HSE06's gap, without excitons, local fields, phonons or spin–orbit coupling", "program": "dft", "known_error": "In our tests on 54 crystals with direct gaps over 1.2 eV, it missed the refractive index measured below the gap by 3% on average, while Abbe numbers were about a quarter too high, and absorption near the edge was often only half the measured."}, "notes": ["The remaining notes are on the crystal's structure and ground state.", "The gap in r²SCAN is typically 20 to 30% too narrow, by our tests.", "With spin–orbit coupling a gap in r²SCAN is usually too narrow, so it needn't be nearer the real one than the gap without."], "caution": "Some of these results are doubtful; see the notes after them.", "values": {"refractive_index_at_long_wavelengths": 2.01, "electronic_permittivity": 4.05, "refractive_index_at_589_nm": 2.05, "abbe_number": 41, "onset_of_direct_absorption_at_1_per_μm_eV": 6.12, "onset_above_band_gap_eV": 0.38, "onset_of_direct_absorption_at_10_per_μm_eV": 6.33, "direct_absorption_at_589_nm_per_μm": 0, "efficiency_of_an_ideal_solar_cell_0.5_μm_thick_by_direct_absorption_percent": 0.0}, "structure": {"origin_choice": 2, "cell": {"a": 11.01}, "sites": [["Ac", "16c", 0, 0, 0], ["Zr", "16d", 0.5, 0.5, 0.5], ["O", "8a", 0.125, 0.125, 0.125], ["O", "48f", 0.4228, 0.125, 0.125]], "relaxed_in": "r²SCAN", "starting_structure": "a calculated one from the Alexandria database"}, "ground_state": {"method": "r²SCAN", "program": "dft", "energy_above_hull_meV_per_atom": 0, "magnetic_order": "none"}, "notes_on_the_results": {"notes": ["Every transition is moved up by 0.99 eV, which makes the least direct gap 5.74 eV, as in HSE06. That is also its band gap.", "The transition across r²SCAN's least direct gap, at Γ, is weak: its Kane energy 2|p|²/m is 0.72 eV, as a mean over polarisations. That is summed over the 3 transitions within about 0.03 eV of the lowest. The first transition at that point whose mean Kane energy is 1 eV or more lies 0.51 eV higher.", "Direct absorption that is under 1 per μm, but can still matter in a thick piece, begins at the least direct gap of 5.74 eV.", "Up to 13 eV, the mean ε₂, smoothed by 0.1 eV, has peaks of 7.0 at 7.2 eV and 5.8 at 10.1 eV.", "Spin–orbit coupling, which is left out, narrows the least direct gap by 0.18 eV, and may move the onsets by as much.", "The onsets share the error of HSE06's gap. In our tests on crystals other than halides to which it gave 4 to 6 eV, HSE06 missed 14 measured band gaps by 0.4 eV on average, nearly always too narrow, and 28 edges of absorption by as much, either way."]}, "run_times": {"this_property": ["HSE06 single point with band energies (22 atoms, 16 k-points, bands at 2 k-points): 44 s on 32 vCPUs (Intel Xeon).", "r²SCAN single point with independent-particle optics, 2 runs (22 atoms, 4×4×4 k-mesh): 30 s (1 k-point for the optics, 112 empty bands) and 7.1 min (138 empty bands, k·p interpolation between the k-points) on 4 vCPUs (Intel Xeon).", "Together these used 54 vCPU-minutes."]}}